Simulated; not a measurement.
{"molecule": "Mo(C2H4)", "what": "How (ethylene)molybdenum ionises, takes up an electron and breaks into ions, in the gas", "formula": "C2H4Mo", "ligands": {"C2H4": "ethylene"}, "about": "Each species is calculated as one molecule in vacuum, in its lowest form found. Molecules are chosen to fill series, and some have never been made.", "series": ["The ions of M(C2H4), in the gas", "The ions of MoL (L neutral), in the gas", "The ions of Mo(C2H4)(CO)ₙ, in the gas", "Ions by the loss of C2H4 from M(C2H4), in the gas", "Ions by the loss of L from MoL (L neutral), in the gas", "Ions by the loss of C2H4 from Mo(C2H4)(CO)ₙ, in the gas"], "method": {"program": "PySCF 2.15.1, with density fitting. Our own code converges most of its orbitals, by direct minimisation, moves the atoms, and does some of its sums in a faster order.", "structures": "Relaxed in ωB97X-D3(BJ) and def2-TZVP (def2-SVP on C and H past 12 atoms), with core potentials beyond Kr, and with diffuse s and p functions for an anion. Differences of its forces gave the harmonic vibrations. Hirshfeld's charges and spins rest on spherical, spin-restricted Hartree–Fock atoms in their ground configurations, with fractional fillings.", "search": "A neutral's shapes, conformers and spins were searched with the learned potential OrbMol-v2, and then with DFT. Each ion was relaxed in its likely spins, first in def2-SVP, from the neutral's structure, from forms that the potential proposed and, with up to 8 atoms, from stretched and bent ones. It's the lowest form that any start reached, even if its bonds changed. Other isomers weren't searched for, and may lie lower.", "energies": "Differences of single points on those structures, with all electrons and scalar relativity (X2C), in x2c-TZVPPall with diffuse s, p and d functions (on H, x2c-TZVPall with a diffuse s). Each electronic state is the lowest found in ωB97X-D3(BJ), and the other methods start from it. Open shells are unrestricted, and so is a singlet where that was found to lower it. The main method is ωB97M-V, whose VV10 term is added after convergence, and B2GP-PLYP is a double hybrid. Each species has the spin that is lowest in ωB97M-V, unless all three other functionals put another lower. PBE0, and r²SCAN more so, tend to spread a hole or an extra electron too widely, which makes such ions too stable. An anion counts only if it holds its electron, in ωB97M-V and at its own structure, since the energy of one that doesn't depends on the basis.", "CCSD(T)": "On BHandHLYP's determinant of the same state, in x2c-QZVPPall with diffuse s to f functions (on H, x2c-TZVPPall with diffuse s and p). The empty orbitals are cut to the natural ones with fillings over about 10⁻⁴, and MP2 adds the rest. The valence is correlated, with the outer core of groups 1 to 12 and the filled d shell of groups 13 and 14. It isn't extrapolated to a complete basis.", "shared_terms": "Every method's value includes the same spin–orbit shift, from two-component X2C with Boettger's screening, in a split-valence basis, with 30% exact and 70% non-collinear Slater exchange, whose spin part is scaled where a transition metal's spin would otherwise change. In tests that scaling itself lowered a state by up to 0.14 eV (2% of an ionisation energy), and which states had it isn't recorded. The shift can also miss much of a degenerate level's lowering, which matters most in small radicals of heavy metals. Adiabatic values and thresholds are for 0 K, with the same unscaled zero-point energies. Vertical ones have none. An affinity is positive where the anion lies below the neutral.", "neutrals_whose_search_was_refined_in_PBE0-D3(BJ)_in_dft": ["C2H4"]}, "checks_against_measurements": ["On 24 measured vertical ionisation energies of transition metals' compounds (d⁰ and d¹⁰ halides and oxides, metallocenes and two carbonyls), ωB97M-V is off by a mean of 0.22 eV (2.3%), which passes the limit of 5% that was set beforehand, as do its trends. It had no case like this one, so this counts as unchecked.", "On 23 measured adiabatic ionisation energies of transition metals' compounds (small oxides, carbonyls, Cp compounds and three monofluorides), ωB97M-V is off by a mean of 0.22 eV (2.9%), which passes the limit of 5% that was set beforehand, as do its trends. It had no case like this one, so this counts as unchecked.", "On 36 measured adiabatic electron affinities of transition metals' compounds (mostly oxides and carbonyls, with only two halides), ωB97M-V is off by a mean of 0.20 eV (9.8%), which passes the limit of 12% that was set beforehand, as do its trends. It had no case like this one, so this counts as unchecked.", "On 14 measured vertical detachment energies (two thirds of them of metal halides' closed-shell anions), ωB97M-V is off by a mean of 0.13 eV (2.7%), but that is too few to judge. It gave no value for 1 more. Its mean signed error is -2.0%, and its largest is 0.22 eV. Its differences between related molecules are 17% off, and 5 of the 5 that are clearly not zero have the right sign. The other methods' mean errors are PBE0-D3(BJ) 11.1% on 14, r²SCAN-D4 15.0% on 14, B2GP-PLYP-D3(BJ) 5.4% on 14, CCSD(T) 1.2% on 14.", "On 16 measured thresholds of dissociative ionisation (of halomethanes, three hydrides and three carbonyls), ωB97M-V is off by a mean of 0.25 eV (2.1%), which passes the limit of 3% that was set beforehand, as do its trends. It had no case like this one, so this counts as unchecked.", "Vertical affinities and the other thresholds have no check of their own."], "check_of_the_search": "120 of these molecules, of up to 25 atoms, were drawn at random and calculated again from other starts, with twice the search. Of 63 main-group ones, 59 kept their ionisation energies and adiabatic affinity within 0.05 eV (about 0.5% of an ionisation energy), and in 1 a value changed by over 0.2 eV or only one search found the ion. Of 57 with a transition metal, 54 kept their ionisation energies and adiabatic affinity within 0.05 eV (about 0.5% of an ionisation energy), and in none a value changed by over 0.2 eV or only one search found the ion.", "check_in_a_second_code": "Psi4 1.11 repeated ωB97M-V's single points for 56 small molecules drawn at random, from its own first guess and with no search for the electronic state. Of 99 adiabatic ionisation energies and affinities, 88 agree within 0.02 eV (about 0.2% of an ionisation energy, or 1% of an affinity), and 9 differ by over 0.1 eV. In 8 of those Psi4's total energies are the higher, as they would be if it stopped in a higher state. The median difference is 0.3 meV. ", "doubts": ["Some of these results are doubtful; see the notes after them."], "ionisation": {"vertical_ionisation_energy": {"eV": {"ωB97M-V": 6.78, "PBE0-D3(BJ)": 7.04, "r²SCAN-D4": 7.23, "B2GP-PLYP-D3(BJ)": 6.92, "CCSD(T)": 7.02}, "agreement": "They agree on its sign, and span 0.45 eV (7% of ωB97M-V's).", "of_which_eV": {"spin–orbit": -0.02}}, "adiabatic_ionisation_energy": {"eV": {"ωB97M-V": 6.26, "PBE0-D3(BJ)": 6.53, "r²SCAN-D4": 6.68, "B2GP-PLYP-D3(BJ)": 6.4, "CCSD(T)": 6.43}, "agreement": "They agree on its sign, and span 0.42 eV (7% of ωB97M-V's).", "of_which_eV": {"zero-point": 0.04, "spin–orbit": 0.0}}, "the_ion's_relaxation_from_the_neutral's_structure_in_ωB97M-V_eV": -0.58, "the_orbital_that_is_emptied_in_ωB97M-V": {"percent_on": {"Mo 4d": 61, "Mo 5s": 31, "C 2p": 6}, "rms_radius_Å": 1.6, "without_that_electron_it_is_a": "quartet"}}, "attachment": {"vertical_electron_affinity": {"eV": {"ωB97M-V": 0.51, "PBE0-D3(BJ)": 0.37, "r²SCAN-D4": 0.37, "B2GP-PLYP-D3(BJ)": 0.42, "CCSD(T)": 0.57}, "agreement": "They agree on its sign, and span 0.20 eV (39% of ωB97M-V's).", "of_which_eV": {"spin–orbit": 0.0}}, "adiabatic_electron_affinity": {"eV": {"ωB97M-V": 0.55, "PBE0-D3(BJ)": 0.41, "r²SCAN-D4": 0.41, "B2GP-PLYP-D3(BJ)": 0.45, "CCSD(T)": 0.62}, "agreement": "They agree on its sign, and span 0.21 eV (38% of ωB97M-V's).", "of_which_eV": {"zero-point": 0.02, "spin–orbit": 0.01}}, "anion's_vertical_detachment_energy": {"eV": {"ωB97M-V": 0.54, "PBE0-D3(BJ)": 0.39, "r²SCAN-D4": 0.39, "B2GP-PLYP-D3(BJ)": 0.45, "CCSD(T)": 0.59}, "agreement": "They agree on its sign, and span 0.20 eV (37% of ωB97M-V's).", "of_which_eV": {"spin–orbit": 0.01}}, "the_ion's_relaxation_from_the_neutral's_structure_in_ωB97M-V_eV": -0.01, "the_extra_electron's_orbital_in_the_relaxed_anion_in_ωB97M-V": {"percent_on": {"Mo 5s": 77, "beyond the free atoms' filled and partly filled shells": 18}, "rms_radius_Å": 3.0, "without_that_electron_it_is_a": "quintet"}}, "breaking": {"a_threshold_is": "The least energy that an electron has to bring, for two parts at rest in their lowest forms. An ion can appear later than that, since no barrier or rate of breaking is calculated, and attachment happens only at the molecule's resonances, which aren't calculated either. A negative threshold means that the step gives out energy. To break a bond into neutrals or an ion pair, an electron usually has to excite the molecule first, which can take several eV more than the energy given. Only the breaks that are listed were calculated, and another, such as one within a ligand or the loss of H2 or HX, may need less.", "breaks": [{"parts": [{"species": "Mo", "name": "molybdenum atom", "spins": {"Mo": "septet", "Mo⁺": "sextet", "Mo⁻": "sextet"}, "in_ωB97M-V_eV": {"adiabatic ionisation energy": 6.91, "adiabatic electron affinity": 0.62}}, {"species": "C2H4", "name": "ethylene", "spins": {"C2H4": "singlet", "C2H4⁺": "doublet"}, "in_ωB97M-V_eV": {"adiabatic ionisation energy": 10.23}, "notes": ["No form of C2H4⁻ was found that holds its electron and lies less than 1 eV above C2H4, in ωB97X-D3(BJ) and without zero-point energy."]}], "thresholds": [{"bond dissociation energy at 0 K": "Mo(C2H4) → Mo + C2H4", "eV": {"ωB97M-V": 0.71, "PBE0-D3(BJ)": 0.88, "r²SCAN-D4": 0.88, "B2GP-PLYP-D3(BJ)": 0.88, "CCSD(T)": 0.72}, "agreement": "They agree on its sign, and span 0.17 eV (24% of ωB97M-V's).", "of_which_eV": {"zero-point": -0.01, "spin–orbit": 0.0}}, {"dissociative ionisation": "e⁻ + Mo(C2H4) → Mo⁺ + C2H4 + 2 e⁻", "eV": {"ωB97M-V": 7.62, "PBE0-D3(BJ)": 8.08, "r²SCAN-D4": 8.36, "B2GP-PLYP-D3(BJ)": 7.85, "CCSD(T)": 7.8}, "agreement": "They agree on its sign, and span 0.74 eV (10% of ωB97M-V's).", "of_which_eV": {"zero-point": -0.01, "spin–orbit": 0.0}, "dissociation_energy_of_Mo(C2H4)⁺_into_these_in_ωB97M-V_eV": 1.37}, {"dissociative ionisation": "e⁻ + Mo(C2H4) → Mo + C2H4⁺ + 2 e⁻", "eV": {"ωB97M-V": 10.94, "PBE0-D3(BJ)": 11.09, "r²SCAN-D4": 11.05, "B2GP-PLYP-D3(BJ)": 11.16, "CCSD(T)": 11.19}, "agreement": "They agree on its sign, and span 0.25 eV (2% of ωB97M-V's).", "of_which_eV": {"zero-point": -0.07, "spin–orbit": 0.0}, "dissociation_energy_of_Mo(C2H4)⁺_into_these_in_ωB97M-V_eV": 4.69}, {"dissociative attachment": "e⁻ + Mo(C2H4) → Mo⁻ + C2H4", "eV": {"ωB97M-V": 0.09, "PBE0-D3(BJ)": 0.53, "r²SCAN-D4": 0.56, "B2GP-PLYP-D3(BJ)": 0.31, "CCSD(T)": 0.02}, "agreement": "They leave its sign open, as one is within 0.05 eV of zero, and span 0.54 eV (600% of ωB97M-V's).", "of_which_eV": {"zero-point": -0.01, "spin–orbit": 0.0}, "dissociation_energy_of_Mo(C2H4)⁻_into_these_in_ωB97M-V_eV": 0.65}, {"ion pair": "e⁻ + Mo(C2H4) → Mo⁻ + C2H4⁺ + e⁻", "eV": {"ωB97M-V": 10.33, "PBE0-D3(BJ)": 10.74, "r²SCAN-D4": 10.73, "B2GP-PLYP-D3(BJ)": 10.59, "CCSD(T)": 10.49}, "agreement": "They agree on its sign, and span 0.41 eV (4% of ωB97M-V's).", "of_which_eV": {"zero-point": -0.07, "spin–orbit": 0.0}}]}], "notes": ["In ωB97M-V the lowest dissociative ionisation here is e⁻ + Mo(C2H4) → Mo⁺ + C2H4 + 2 e⁻, at 7.62 eV. It's the lowest in the other methods too."]}, "structures": [{"species": "Mo(C2H4)", "spin": "quintet", "⟨S²⟩_in_ωB97M-V": 6.05, "spins_relaxed": ["singlet", "triplet", "quintet", "septet"], "starts_relaxed": {"by the learned potential": 136, "by DFT": 20}, "in_ωB97X-D3(BJ)": {"parts": [{"part": "Mo", "count": 1, "Hirshfeld_charge_e": 0.34, "Hirshfeld_spin": 3.94}, {"part": "C2H4", "count": 1, "distances_Å": {"Mo–C": [2.103, 2.103]}, "Hirshfeld_charge_e": -0.34, "Hirshfeld_spin": 0.06}], "zero_point_energy_eV": 1.408, "harmonic_wavenumbers_cm⁻¹": "502 517 609 635 795 904 976 1116 1218 1442 1485 3088 3101 3153 3173", "atoms_Å": "Mo 0.000 0.000 0.000; C -1.016 1.207 1.390; C -1.881 0.119 0.934; H -1.239 2.222 1.059; H -0.634 1.176 2.410; H -2.718 0.360 0.279; H -2.114 -0.687 1.630"}}, {"species": "Mo(C2H4)⁺", "spin": "sextet", "⟨S²⟩_in_ωB97M-V": 8.76, "spins_relaxed": ["doublet", "quartet", "sextet"], "electronic_energies_of_other_low_spins_over_this_one_eV": {"quartet": {"ωB97M-V": 0.53, "PBE0-D3(BJ)": 0.53, "r²SCAN-D4": 0.57, "B2GP-PLYP-D3(BJ)": 0.53}}, "starts_relaxed": {"by the learned potential": 32, "by DFT": 7}, "in_ωB97X-D3(BJ)": {"parts": [{"part": "Mo", "count": 1, "Hirshfeld_charge_e": 0.74, "Hirshfeld_spin": 4.72}, {"part": "C2H4", "count": 1, "distances_Å": {"Mo–C": [2.43, 2.43]}, "Hirshfeld_charge_e": 0.26, "Hirshfeld_spin": 0.28}], "zero_point_energy_eV": 1.446, "harmonic_wavenumbers_cm⁻¹": "259 262 399 831 1024 1039 1056 1242 1347 1474 1630 3139 3149 3228 3247", "atoms_Å": "Mo 0.000 0.000 0.000; C -1.295 1.289 1.601; C -2.105 0.285 1.180; H -1.332 2.272 1.139; H -0.708 1.193 2.511; H -2.812 0.435 0.369; H -2.188 -0.643 1.741"}}, {"species": "Mo(C2H4)⁻", "spin": "quartet", "⟨S²⟩_in_ωB97M-V": 4.38, "spins_relaxed": ["doublet", "quartet", "sextet"], "electronic_energies_of_other_low_spins_over_this_one_eV": {"sextet": {"ωB97M-V": 0.12, "PBE0-D3(BJ)": -0.07, "r²SCAN-D4": -0.06, "B2GP-PLYP-D3(BJ)": 0.06}}, "starts_relaxed": {"by the learned potential": 32, "by DFT": 8}, "in_ωB97X-D3(BJ)": {"parts": [{"part": "Mo", "count": 1, "Hirshfeld_charge_e": -0.42, "Hirshfeld_spin": 2.97}, {"part": "C2H4", "count": 1, "distances_Å": {"Mo–C": [2.124, 2.124]}, "Hirshfeld_charge_e": -0.57, "Hirshfeld_spin": 0.03}], "zero_point_energy_eV": 1.383, "harmonic_wavenumbers_cm⁻¹": "487 492 574 589 787 869 934 1099 1212 1434 1474 3054 3069 3109 3132", "atoms_Å": "Mo 0.000 0.000 0.000; C -1.804 0.042 1.120; C -1.129 1.346 1.194; H -1.833 -0.578 2.019; H -2.734 -0.028 0.550; H -0.683 1.645 2.145; H -1.581 2.194 0.675"}}], "notes_on_the_results": {"doubts": ["The methods disagree on the spin of Mo(C2H4)⁻: the sextet is lower in PBE0-D3(BJ) and r²SCAN-D4, by up to 0.07 eV. The relaxed Mo(C2H4)⁻ is taken as the quartet in every method.", "In ωB97M-V, Mo(C2H4)⁻ is a mixture of spins (⟨S²⟩ is 4.38, against 3.75 for a pure quartet), and no energy is corrected for that.", "In ωB97M-V, Mo(C2H4)⁻ at the neutral's structure is a mixture of spins (⟨S²⟩ is 4.36, against 3.75 for a pure quartet), and no energy is corrected for that."]}, "run_times": ["search over shapes, conformers and spins, with the learned potential OrbMol-v2 (7 atoms): 77 s on 4 vCPUs (AMD EPYC).", "ωB97X-D3(BJ) relaxations of a neutral species, with its vibrations, and its single points in four functionals and with spin–orbit coupling, and its ions at that structure, its Hartree–Fock orbitals and its dipole in small fields, in PySCF, 3 runs (1 to 7 atoms): 51 to 826 s each on 4 vCPUs (AMD EPYC, Intel Xeon).", "CCSD(T) in a quadruple-zeta basis, in PySCF, 3 runs (7 atoms): 223 to 538 s each on 8 vCPUs (AMD EPYC, Intel Xeon).", "search over the ions' shapes, conformers and spins, with the learned potential OrbMol-v2, 2 runs (6 to 7 atoms): 24 to 25 s each on 4 vCPUs (AMD EPYC, Intel Xeon).", "ωB97X-D3(BJ) relaxations of a cation, with its vibrations, and its single points in four functionals and with spin–orbit coupling, in PySCF, 3 runs (1 to 7 atoms): 43 to 326 s each on 4 vCPUs (AMD EPYC, Intel Xeon).", "ωB97X-D3(BJ) relaxations of an anion, with its vibrations, and its single points in four functionals and with spin–orbit coupling, in PySCF, 2 runs (1 to 7 atoms): 40 to 517 s each on 4 vCPUs (AMD EPYC, Intel Xeon).", "CCSD(T) in a quadruple-zeta basis, in PySCF, 5 runs (1 to 6 atoms): 15 to 31 s each on 4 vCPUs (AMD EPYC).", "ωB97X-D3(BJ) relaxations of an anion, in PySCF (6 atoms): 246 s on 4 vCPUs (Intel Xeon)."]}